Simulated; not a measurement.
{"material": "amorphous In₅₁Zn₃₉W₁₀ oxide", "family": "amorphous oxide semiconductors", "design": {"base": "In", "second": "Zn", "second_percent": 39, "third": "W", "third_percent": 10, "fourth": null, "fourth_percent": 0}, "nominal_atomic_percent": {"In": 20.77, "O": 59.27, "W": 4.07, "Zn": 15.89}, "method": "One cell of this glass, which learned potentials quenched from the melt and DFT then relaxed. One cell's values scatter about the glass's. Springs kept the hot anions from pairing. So fast a quench leaves more disorder than a real glass has, and the composition may really crystallise or unmix. VASP then calculated the cells in r²SCAN+rVV10 at one k-point, without spin. A cell counts as relaxed if no force is over 0.15 eV/Å. A learned potential proposes how the ions follow a strain or a field, and directions in which it slides are pinned. That can leave one cell's modulus a fifth too high. The moduli are Voigt's averages, an upper bound. Neighbours are counted within 1.32 times the cation's usual distance to its three nearest anions, and their means are over the cations. The mean bond length averages each kind of bond's median. The formation energy is from the elements' crystals and molecules, whose runs had their own cutoff and k-meshes, with no correction. The electrons' responses are plain r²SCAN's. The spectrum is of independent electrons on a finer mesh, with the empty bands raised by HSE06's shift. Tauc's line is fitted where α is 30,000 to 200,000 per cm, and no gap is given where it ends well below the cells' lowest transitions. The index is at 633 nm, from ε∞ in a finite field, with that spectrum's dispersion.", "check_against_measurements": {"summary": "Against measurements on dense films and bulk glasses of oxides and oxynitrides, this method's mean error, and its root-mean-square error in a change, were: density 1% low and 5% (45 cases); Young's modulus 18% low and 21% (29 cases); index 1% high and 3% (34 cases); dielectric constant κ 3% low and 37% (76 cases); Tauc gap 13% low and 23% (31 cases, and 1 with no value). Over amorphous materials of all sorts, they were 1% high and 2% for 50 bond lengths, and 1% high and 13% for 53 coordination numbers. No formation energy or thermal conductivity was compared.", "properties": {"density": {"bar": "met", "least_change_taken_as_resolved": "12%"}, "Young's modulus": {"bar": "missed, with an error in a change of 21% (23% among films), against a bar of 11% and 64% for predicting no change", "least_change_taken_as_resolved": "26%"}, "refractive index": {"bar": "missed, with an error in a change of 4.1% among films, against a bar of 3.5% and 19% for predicting no change", "least_change_taken_as_resolved": "7%"}, "dielectric constant κ": {"bar": "missed, with an error in a change of 37% (45% among films), against a bar of 15% and 90% for predicting no change", "least_change_taken_as_resolved": "57%"}, "mean bond length": {"bar": "missed, with an error in a change of 2.7% among films, against a bar of 2% and 22% for predicting no change", "least_change_taken_as_resolved": "4%"}, "mean coordination number": {"bar": "missed, with an error in a change of 13% (15% among films), against a bar of 10% and 69% for predicting no change", "least_change_taken_as_resolved": "17%"}}}, "atoms_in_the_cell": {"In": 20, "O": 57, "W": 4, "Zn": 15}, "density_g_per_cm3": 6.481, "youngs_modulus_gpa": 74.267, "mean_coordination": 4.974, "mean_bond_length_angstrom": 2.069, "formation_energy_ev_per_atom": -1.761, "bulk_modulus_gpa": 76.707, "shear_modulus_gpa": 27.74, "failures": [], "structure_from_the_learned_potential": {"cubic_cell_side_angstrom": 10.852, "positions_angstrom": {"In": [[5.719, 3.811, 8.824], [4.148, 8.92, 8.485], [2.644, 1.162, 2.776], [9.091, 2.926, 7.75], [8.174, 7.559, 2.612], [1.487, 0.293, 10.286], [6.486, 8.03, 5.57], [6.217, 0.738, 6.432], [8.146, 2.45, 3.554], [3.851, 6.425, 3.207], [3.399, 9.265, 4.784], [0.626, 3.185, 5.12], [8.44, 6.268, 8.631], [3.394, 9.2, 0.991], [9.987, 8.707, 10.34], [5.704, 1.808, 1.361], [8.089, 4.158, 0.657], [0.67, 6.634, 1.785], [2.497, 0.757, 6.551], [3.173, 4.292, 0.865]], "O": [[2.709, 2.704, 5.438], [8.04, 6.787, 6.506], [6.002, 6.982, 3.767], [7.031, 0.857, 2.811], [1.697, 10.586, 1.478], [2.126, 5.393, 2.468], [7.676, 9.988, 6.58], [4.739, 4.376, 6.992], [10.728, 2.1, 6.712], [9.756, 10.537, 0.61], [7.039, 9.074, 1.845], [8.221, 8.832, 4.416], [2.636, 7.026, 8.097], [5.425, 9.834, 4.954], [1.798, 1.362, 8.412], [4.367, 1.627, 7.039], [6.573, 5.623, 9.346], [4.345, 4.568, 4.239], [9.875, 10.72, 3.593], [6.708, 0.28, 0.125], [9.197, 1.221, 9.002], [9.529, 3.774, 4.54], [10.388, 10.128, 6.259], [1.049, 2.48, 3.225], [4.403, 10.824, 2.066], [8.259, 1.185, 5.293], [0.619, 7.563, 6.034], [10.397, 6.778, 9.47], [3.964, 2.959, 9.717], [1.727, 7.866, 0.386], [3.419, 10.387, 9.932], [7.448, 6.086, 1.295], [9.17, 2.479, 1.539], [5.812, 10.726, 8.436], [9.497, 4.842, 6.958], [6.634, 2.896, 10.546], [3.315, 7.067, 5.269], [3.017, 9.59, 6.849], [7.114, 4.68, 4.986], [1.484, 4.936, 6.176], [0.368, 9.85, 9.138], [6.822, 3.533, 2.37], [4.703, 5.61, 1.391], [8.007, 8.303, 9.644], [10.328, 4.986, 1.22], [0.848, 2.291, 10.851], [10.091, 8.124, 1.741], [5.704, 8.004, 7.487], [7.024, 2.455, 7.729], [5.687, 2.264, 4.923], [9.293, 6.378, 4.004], [3.812, 2.605, 1.819], [1.858, 4.864, 10.082], [9.071, 4.238, 9.53], [3.16, 8.341, 2.918], [2.304, 0.137, 4.558], [4.866, 8.185, 10.511]], "W": [[9.035, 10.344, 5.16], [8.67, 5.373, 5.358], [4.416, 3.364, 5.554], [1.991, 6.623, 6.429]], "Zn": [[0.022, 9.959, 2.156], [10.664, 0.39, 7.875], [5.9, 10.105, 3.101], [8.118, 10.791, 1.528], [4.291, 1.107, 9.026], [10.751, 4.861, 10.169], [9.815, 1.553, 10.79], [6.262, 5.233, 2.901], [1.601, 6.863, 9.662], [5.856, 6.497, 0.072], [7.103, 9.186, 8.216], [2.024, 3.068, 9.274], [7.212, 1.212, 9.387], [6.472, 9.23, 10.83], [0.148, 3.255, 1.798]]}}, "structure_relaxed_by_dft": {"cubic_cell_side_angstrom": 10.805, "positions_angstrom": {"In": [[5.703, 3.803, 8.779], [4.116, 8.907, 8.459], [2.636, 1.174, 2.775], [9.083, 2.872, 7.679], [8.12, 7.516, 2.618], [1.451, 0.303, 10.239], [6.431, 7.967, 5.556], [6.177, 0.728, 6.391], [8.066, 2.444, 3.571], [3.806, 6.4, 3.185], [3.368, 9.233, 4.784], [0.638, 3.169, 5.096], [8.42, 6.235, 8.607], [3.363, 9.167, 1.0], [9.946, 8.656, 10.328], [5.674, 1.783, 1.345], [8.055, 4.136, 0.659], [0.629, 6.59, 1.82], [2.394, 0.791, 6.495], [3.178, 4.271, 0.824]], "O": [[2.725, 2.693, 5.313], [8.048, 6.761, 6.492], [5.964, 6.985, 3.733], [7.004, 0.837, 2.817], [1.689, 10.568, 1.474], [2.102, 5.348, 2.451], [7.692, 9.995, 6.6], [4.705, 4.369, 6.961], [0.003, 2.019, 6.722], [9.748, 10.501, 0.581], [7.029, 9.047, 1.843], [8.159, 8.786, 4.425], [2.664, 7.037, 8.099], [5.402, 9.806, 4.969], [1.992, 1.373, 8.439], [4.331, 1.648, 6.924], [6.561, 5.603, 9.3], [4.377, 4.567, 4.19], [9.789, 10.699, 3.54], [6.707, 0.274, 0.124], [9.133, 1.171, 8.923], [9.497, 3.745, 4.54], [10.402, 10.011, 6.162], [1.014, 2.445, 3.207], [4.388, 10.774, 2.076], [8.27, 1.21, 5.313], [0.599, 7.473, 6.026], [10.349, 6.747, 9.43], [3.956, 3.02, 9.707], [1.674, 7.85, 0.422], [3.383, 10.325, 9.931], [7.422, 6.058, 1.286], [9.102, 2.441, 1.537], [5.73, 10.688, 8.391], [9.499, 4.788, 6.922], [6.608, 2.88, 10.493], [3.312, 7.028, 5.261], [2.981, 9.584, 6.829], [7.109, 4.722, 4.92], [1.536, 4.874, 6.228], [0.385, 9.766, 9.08], [6.77, 3.507, 2.351], [4.675, 5.601, 1.381], [7.972, 8.27, 9.619], [10.247, 4.956, 1.22], [0.806, 2.312, 10.769], [10.027, 8.098, 1.75], [5.672, 7.97, 7.462], [6.999, 2.453, 7.668], [5.74, 2.284, 4.882], [9.335, 6.361, 3.972], [3.789, 2.593, 1.798], [1.846, 4.879, 10.031], [9.038, 4.182, 9.473], [3.104, 8.312, 2.92], [2.236, 0.12, 4.522], [4.834, 8.145, 10.478]], "W": [[9.001, 10.298, 5.128], [8.682, 5.373, 5.331], [4.428, 3.351, 5.511], [2.006, 6.582, 6.444]], "Zn": [[0.039, 9.919, 2.159], [10.499, 0.244, 7.819], [5.883, 10.048, 3.108], [8.123, 10.758, 1.534], [4.161, 1.137, 8.937], [10.706, 4.817, 10.127], [9.731, 1.565, 10.713], [6.202, 5.197, 2.9], [1.587, 6.867, 9.634], [5.842, 6.48, 0.07], [7.072, 9.158, 8.197], [2.015, 3.111, 9.211], [7.137, 1.206, 9.323], [6.437, 9.19, 10.8], [0.128, 3.219, 1.778]]}}, "run_times": ["melt and quench on the learned potential PET-MAD-S 1.6 (with VASP's single points, to correct its pressure), 6 runs (96 to 103 atoms): 3,415 to 7,356 s each on 16 vCPUs (AMD EPYC).", "r²SCAN+rVV10 relaxation in VASP, 6 runs (96 to 103 atoms): 1,996 to 10,431 s each on 16 vCPUs (AMD EPYC, Intel Xeon).", "r²SCAN response to a field in VASP, 4 runs (96 to 103 atoms): 2,724 to 4,197 s each on 16 vCPUs (AMD EPYC).", "r²SCAN+rVV10 force constants in VASP, 4 runs (96 to 103 atoms): 1,595 to 3,560 s each on 16 vCPUs (AMD EPYC, Intel Xeon).", "r²SCAN+rVV10 elastic constants in VASP, 6 runs (96 to 103 atoms): 2,681 to 7,682 s each on 16 vCPUs (AMD EPYC, Intel Xeon).", "HSE06 levels in VASP, 4 runs (96 to 103 atoms): 355 to 1,194 s each on 16 vCPUs (AMD EPYC, Intel Xeon).", "r²SCAN optical spectrum in VASP, 4 runs (96 to 103 atoms): 1,071 to 3,653 s each on 16 vCPUs (AMD EPYC, Intel Xeon)."]}